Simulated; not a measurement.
{"formula": "Ba3AlP3", "space_group": "Cmce", "property": "electronic permittivity and Born charges", "method": {"name": "HSE06 perturbation theory, with the ions held, on the structure from r²SCAN+rVV10", "program": "dft", "known_error": "In our tests of HSE06 on 19 crystals without moments, the electronic permittivity was typically 2% from the measured one, and at worst 35% too low."}, "notes": ["The indices and the reflectance, at normal incidence, hold well below the gap and above the vibrations, and the polarisability is by Clausius and Mossotti's relation. A single permittivity is a mean over directions, and the single index and the reflectance follow from the mean electronic permittivity. The principal indices are listed lowest first, and the birefringence is their spread.", "Tensors have x along a and y in the plane of a and b, and a Born tensor is that of the atom at its site's listed position, with a row for each direction of the field. An element's sites are numbered in the structure's order.", "The structure's stability wasn't tested in HSE06."], "caution": "Some of these results are doubtful; see the notes after them.", "values": {"electronic_permittivity": 7.35, "refractive_index": 2.71, "principal_refractive_indices": [2.662, 2.698, 2.772], "birefringence": 0.11, "reflectance_below_the_gap": 0.213, "electronic_polarisability_Å3_per_formula_unit": 34.3, "electronic_permittivity_tensor": [[7.69, 0, 0], [0, 7.09, 0], [0, 0, 7.28]], "born_charges_e": [{"site": "Ba1", "mean": 2.43, "tensor": [[2.26, 0, 0], [0, 2.41, -0.48], [0, -0.19, 2.6]]}, {"site": "Ba2", "mean": 2.73, "tensor": [[2.86, -0.12, 0.03], [-0.44, 2.69, 0.42], [-0.04, 0.15, 2.63]]}, {"site": "Al", "mean": 2.02, "tensor": [[2.53, 0, 0], [0, 1.74, -0.36], [0, -0.46, 1.78]]}, {"site": "P1", "mean": -3.02, "tensor": [[-3.27, 0, 0], [0, -3.08, 0.59], [0, 0.6, -2.7]]}, {"site": "P2", "mean": -3.44, "tensor": [[-3.62, -0.25, -0.5], [-0.31, -3.23, -0.37], [-0.52, -0.28, -3.46]]}]}, "structure": {"cell": {"a": 19.324, "b": 6.753, "c": 12.98}, "sites": [["Ba", "8f", 0, 0.1619, 0.1561], ["Ba", "16g", 0.1759, 0.1831, 0.8699], ["Al", "8d", 0.4183, 0, 0], ["P", "8f", 0, 0.2032, 0.4081], ["P", "16g", 0.155, 0.1849, 0.6172]], "relaxed_in": "r²SCAN+rVV10", "starting_structure": "a measured one from the Crystallography Open Database"}, "ground_state": {"method": "r²SCAN+rVV10", "program": "dft", "energy_above_hull_meV_per_atom": 0, "magnetic_order": "none"}, "notes_on_the_results": {"notes": ["Where the gap without exact exchange is narrow or closed, as it is here, HSE06's electronic permittivity can be far off.", "The remaining notes are on the crystal's structure and ground state.", "At its size, the gap in r²SCAN+rVV10 is typically 20 to 40% too narrow, by our tests, and can be under half the real one."]}, "run_times": {"this_property": ["HSE06 single point (28 atoms, 12 k-points): 26 s on 16 vCPUs (AMD EPYC).", "HSE06 DFPT permittivity and Born charges with their ground state (28 atoms, 12 k-points, further k-points of its own for the field's response): 6.8 min on 32 vCPUs (Intel Xeon).", "Together these used 3.7 vCPU-hours."]}}